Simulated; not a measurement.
{"formula": "La8Ir3AsTe4", "space_group": "R-3m", "property": "orbital make-up of the electronic states", "method": {"name": "r²SCAN+rVV10, with Löwdin's projections of the states", "program": "our DFT code", "known_error": "In our tests on 61 crystals, our DFT code and VASP agreed within 0.05 eV on a centre and 1 point on a share nine times in ten, but another choice of orbitals often changes a share by 10 to 60% of itself, and typically moves a centre by 0.1 eV, or by 0.3 for an early metal's d and 0.7 for a metal's p."}, "notes": ["Our DFT code projects the states on free atoms' orbitals, made orthogonal by Löwdin's method, and our own script averages over energy, so counts and shares are approximate.", "A shell's centre is the mean energy of the middle 80% of its filled states, over all its element's atoms, and its marks are the means around their 10% and 90% points. Its count includes its share of the bonds, so a formally empty shell has one too.", "Energies are from the Fermi level, and states are counted down to −12 eV, or −17 for La 5d, As 4s, As 4p, Te 5s and Te 5p. A shell may have gaps between its marks, so its centre is a mean and needn't be a level. Weight in a distant band can pull a mark far out, and the centre too.", "Densities of states are of both spins, and are converged to about 5%, except beside narrow peaks and in dips. Those at the Fermi level are averaged over about 0.1 eV, so beside a steep edge they take in its tail.", "The rest of the states lies in shells that aren't named, such as most elements' outer s, or in no orbital, as between the atoms. Most metals' empty p shells aren't projected on, so their neighbours' counts and shares take in part of that weight.", "The d shell of La is wide enough to take in part of the neighbours' states, so its weight in the filled states and at the Fermi level can be too high.", "The f shell of La is empty in the free atom, so its count is mixed in from other states, and its weight in the filled states and at the Fermi level depends much on the projection.", "These states are calculated without spin–orbit coupling, which would split Ir 5d and Te 5p."], "caution": "The crystal's structure or ground state is in some doubt; see the notes after the results.", "structure": {"cell": {"a": 8.651, "c": 22.64}, "sites": [["La", "6c", 0, 0, 0.2377], ["La", "18h", 0.1611, 0.8389, 0.0965], ["Ir", "9d", 0.5, 0, 0.5], ["As", "3b", 0, 0, 0.5], ["Te", "3a", 0, 0, 0], ["Te", "9e", 0.5, 0, 0]], "relaxed_in": "r²SCAN+rVV10", "starting_structure": "a calculated one from the Alexandria database"}, "values": {"filled_shells": {"La 5d": {"electrons_per_atom": 2.0, "centre_eV": -2.84, "lower_mark_eV": null, "upper_mark_eV": -0.4}, "La 4f": {"electrons_per_atom": 0.2, "centre_eV": -2.26, "lower_mark_eV": -3.3, "upper_mark_eV": -0.9}, "Ir 5d": {"electrons_per_atom": 8.1, "centre_eV": -2.56, "lower_mark_eV": -3.2, "upper_mark_eV": -2.0}, "As 4s": {"electrons_per_atom": 1.5, "centre_eV": -10.46, "lower_mark_eV": -10.5, "upper_mark_eV": -10.4}, "As 4p": {"electrons_per_atom": 3.8, "centre_eV": -2.47, "lower_mark_eV": -3.5, "upper_mark_eV": -1.9}, "Te 5s": {"electrons_per_atom": 1.6, "centre_eV": -11.48, "lower_mark_eV": -11.8, "upper_mark_eV": -11.1}, "Te 5p": {"electrons_per_atom": 4.5, "centre_eV": -3.15, "lower_mark_eV": -4.2, "upper_mark_eV": -2.0}}, "states_at_the_fermi_level_per_eV_per_atom": 0.57, "mean_states_per_eV_per_atom_in_ranges_from_the_fermi_level": {"−1.5 to 0 eV": 0.17, "−0.3 to 0 eV": 0.55, "0 to 0.3 eV": 0.74, "0 to 1.5 eV": 0.73}, "shares_at_the_fermi_level_percent": {"La 5d": 66, "La 4f": 6, "Te 5p": 5, "Ir 5d": 3, "As 4p": 2, "the rest": 18}, "states_at_the_fermi_level_per_eV_per_atom_of_its_element": {"La 5d": 0.76, "La 4f": 0.071, "Ir 5d": 0.09, "As 4s": 0.003, "As 4p": 0.17, "Te 5s": 0.01, "Te 5p": 0.11}}, "ground_state": {"method": "r²SCAN+rVV10", "program": "our DFT code", "energy_above_hull_meV_per_atom": 33, "magnetic_order": "ferromagnetic", "kind_of_order_is_decided_in_this_method": false}, "notes_on_the_results": {"notes": ["Part of La 5d lies far down, among the s bands, which pull its lower mark down to −5.9 eV, so that isn't given as a value.", "Within 1.5 eV of the Fermi level the density of states, per eV and atom and averaged over about 0.1 eV, is highest (1.09) at +0.60 eV. It stays above half of that from −0.23 to +1.23 eV. Unaveraged, it is under 0.002, as in a gap or a very light band, from about −1.53 to −1.08 eV.", "The remaining notes are on the crystal's structure and ground state.", "The magnetic order is undecided, since a rougher run with opposed spins, which are slight within the atomic spheres, ended near or below parallel spins and wasn't followed up. DFT often gives a metal weak moments that the real one lacks, so this one's may not be real."]}, "run_times": {"this_property": ["Our DFT code, r²SCAN+rVV10 single point with density of states, 2 runs (16 atoms, 9×9×9 k-mesh for the density of states, spin-polarised): 2.4 min (5×5×5 k-mesh) and 2.8 min (8×8×8 k-mesh) on 16 vCPUs (AMD EPYC)."]}}